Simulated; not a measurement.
{"film": "hydrogenated amorphous silicon carbonitride (SiCN:H) with 39% H", "guest": "In", "charge": "+1", "method": "Plane-wave PAW DFT in our DFT code, at Γ, in fixed periodic cells with one added atom of the guest. Many starts were proposed by a learned potential, and r²SCAN found every structure here, with a cutoff of 330 eV, coarse grids and a held total spin. Energies are single points at those structures, with a free spin and the program's search for lower electronic states, in r²SCAN, r²SCAN+rVV10 and PBEsol at 570 eV, and in HSE06 and DD-PBE0 at 510 eV. (The cutoffs are smooth, and the program's warnings quote their upper ends, 10% higher.) Another method may prefer another site, spin or path than r²SCAN's. DD-PBE0 is PBE0 with 1/ε∞ of exact exchange, here 0.3. A full shell with a wide gap was tested for a magnetic state only in r²SCAN. There is no spin–orbit coupling, and no thermal or zero-point term. A cell's highest filled and lowest empty Kohn–Sham levels are given where they lie at the guest, shifted for its images, which can put them outside the gap.", "cells": "The film is modelled by 5 periodic cells, with no surface, which were chosen from 12 for a low energy and a wide gap. Each was built from chosen groups, with no dangling bond, by Wooten, Winer and Weaire's bond switching on our own rough springs, at a chosen 1.9 g/cm³, so its chemistry is assumed, and a deposited film has more defects. The learned potential PET-MAD-S 1.6 then relaxed each, with or without a brief anneal, and kept whichever of 50 or more local disturbances lowered it, and r²SCAN+rVV10 relaxed it to zero stress. This record uses 4 of them.", "check_against_measurements": "This film and charge haven't been checked. In the method's main check, which it missed, singly charged ions' barriers in SiO₂ and As₂Se₃ were about a quarter too low. Six looser comparisons were from 56% too low to 31% too high, and four disputed or doubtful measurements were missed by factors of 2 to 9.", "known_errors": "Cells' barriers scatter by a median 21% of their mean. A missed chain leaves a barrier too high, and a missed site too low. Searched twice as hard from another seed, 11 barriers under 2.8 eV moved by a mean of 7% (37% at worst). Higher ones are usually too high: 11 moved by a mean of 12% (39% at worst), mostly downwards. The RPA, at r²SCAN's structures, differed from 113 full shells' barriers by a mean of 4%, and VASP's r²SCAN from 14 barriers by 1%. In cells four times as large, 9 barriers at charge +1 moved by a mean of 1.4%, and 3 other saddles weren't found again. Real films have rarer and deeper traps, and other defects, than a few small cells do.", "film_alone": {"atoms_in_a_cell": {"Si": 36, "N": 22, "C": 28, "H": 54}, "density_g_per_cm3": 1.89, "r²SCAN_permittivity_at_Γ_as_a_median_of_three_cells": {"static": 4.92, "optical": 3.31}, "gap_at_Γ_eV": {"r²SCAN": 4.04, "r²SCAN+rVV10": 3.95, "PBEsol": 3.52, "HSE06": 4.76, "DD-PBE0": 5.89}}, "definitions": "A cell's barrier is the highest top on the lowest chain of hops found that takes the guest from its lowest site to a site at least 10 Å away, and counts from the lowest site. The search, in r²SCAN, pulled the guest from the low sites in many directions, ran elastic bands between some of them, converged the saddles that mattered, and relaxed to both sides of each. The other methods were run only at the first site and r²SCAN's one or two highest tops, so they can miss their own highest. It's that atom's own barrier, with no field and no other defect. The charge is the whole cell's, and the barrier has no correction for its images. The film's strain energy is that of its atoms as they stand, with the guest taken away, over the untouched film. Its lasting change compares the last site with the first, each emptied and relaxed. Two of the film's atoms count as bonded up to 0.33 Å over their covalent radii's sum, unless both are Si, Ge, B or P and they share two or more N, O or C neighbours. A bond is listed as broken or made only if their distance also changes by over 0.5 Å, and a metal's contacts with metals, Si or Ge aren't listed.", "this_charge's_mean_energy_over_the_stablest_at_mid-gap_eV": {"r²SCAN": 0.0, "HSE06": 0.0}, "mean_barrier_eV": {"r²SCAN": 1.01, "r²SCAN+rVV10": 1.05, "PBEsol": 1.04, "HSE06": 0.98, "DD-PBE0": 1.0}, "methods_spread_percent_of_r²SCAN's": 7, "methods_agree_on_the_cells'_order": true, "rates": {"about": "log₁₀ of the rate a second of such a move, from each method's mean barrier, with an assumed prefactor of 10¹³ a second, no field, and the film and the charge unchanged. An error of 0.2 eV is 1.5 powers of ten at 400 °C.", "100 °C": {"r²SCAN": -0.6, "r²SCAN+rVV10": -1.2, "PBEsol": -1.0, "HSE06": -0.2, "DD-PBE0": -0.5, "r²SCAN's_slowest_and_fastest_cells": [-2.6, 1.7]}, "400 °C": {"r²SCAN": 5.4, "r²SCAN+rVV10": 5.1, "PBEsol": 5.2, "HSE06": 5.7, "DD-PBE0": 5.5, "r²SCAN's_slowest_and_fastest_cells": [4.4, 6.7]}}, "by_cell": {"cell 1": {"search": "128 pulls and 10 bands met 39 sites and 23 converged saddles, in 5,396 force calls, of which the last 3,728 gained little or nothing.", "barrier_eV": {"r²SCAN": 0.84, "r²SCAN+rVV10": 0.9, "PBEsol": 0.91, "HSE06": 0.77, "DD-PBE0": 0.79}, "r²SCAN": {"lowest_site": {"film's_bonds_changed": "none", "neighbours_Å": "N 2.47, N 2.53, N 2.65", "guest's_Bader_charge_e": 0.73, "cell's_moment_μB": 0, "film's_strain_energy_eV": 0.57, "atoms_within_3.6_Å_of_the_guest_xyz": "N -1.20 -2.14 -0.34; N 2.06 -1.47 0.11; N 1.16 -0.48 -2.33; H -1.35 2.26 -0.73; H -1.97 -0.32 1.93; H -1.80 -2.10 0.49; H 2.72 -0.71 0.28; H 0.77 2.43 1.32; H -1.53 0.69 -2.56; Si 1.95 -1.92 -1.59; H 1.70 2.72 -1.25; Si -0.50 3.20 1.39; C -1.36 3.25 -0.26; Si -2.22 -2.17 -1.80"}, "highest_top": {"distance_from_the_lowest_site_Å": 5.3, "film's_bonds_changed_since_then": "none", "neighbours_Å": "none (the nearest is H at 2.44)", "guest's_Bader_charge_e": 0.8, "cell's_moment_μB": 0, "lowest_empty_level": {"over_the_film's_valence_edge_eV": 1.67, "share_on_the_guest": 0.5}, "film's_strain_energy_eV": 0.29, "atoms_within_3.6_Å_of_the_guest_xyz": "H -1.34 -1.86 -0.85; H -2.42 -0.39 0.61; H 0.68 0.04 -2.54; H 1.67 -2.23 1.00; Si -2.66 -1.13 -0.67; H -1.81 1.14 2.18; H 2.37 0.37 -2.04; N -2.61 0.07 -1.90; H 0.99 -1.44 2.82; C 1.73 0.00 -2.85; H 0.61 -2.72 -2.02"}, "hops": [{"top_eV": 0.75, "neighbours_at_the_top_Å": "N 2.58", "next_site_eV": 0.34, "neighbours_there_Å": "N 2.44", "guest_moves_Å": 3.1, "film's_largest_move_Å": 2.1, "lesser_sites_passed": 1}, {"top_eV": 0.84, "neighbours_at_the_top_Å": "none (the nearest is H at 2.44)", "next_site_eV": 0.73, "neighbours_there_Å": "N 2.63", "guest_moves_Å": 3.9, "film's_largest_move_Å": 1.2}, {"top_eV": 0.82, "neighbours_at_the_top_Å": "H 2.28, N 2.54", "next_site_eV": 0.36, "neighbours_there_Å": "N 2.51, N 2.73", "guest_moves_Å": 2.5, "film's_largest_move_Å": 1.5}, {"top_eV": 0.81, "neighbours_at_the_top_Å": "H 2.20", "next_site_eV": 0.51, "neighbours_there_Å": "N 2.71", "guest_moves_Å": 4.8, "film's_largest_move_Å": 1.8}], "film's_bonds_changed_at_the_end": "none", "lasting_change_in_the_film_eV": 0.0}}, "cell 2": {"search": "104 pulls and 6 bands met 30 sites and 14 converged saddles, in 4,253 force calls, of which the last 3,678 gained little or nothing.", "barrier_eV": {"r²SCAN": 0.97, "r²SCAN+rVV10": 0.99, "PBEsol": 0.99, "HSE06": 0.91, "DD-PBE0": 0.94}, "r²SCAN": {"lowest_site": {"film's_bonds_changed": "none", "neighbours_Å": "N 2.51", "guest's_Bader_charge_e": 0.76, "cell's_moment_μB": 0, "film's_strain_energy_eV": 0.43, "atoms_within_3.6_Å_of_the_guest_xyz": "H -1.57 0.53 1.78; N 1.16 2.15 -0.59; H -1.62 0.88 -1.77; H 2.23 -0.88 1.01; N -0.62 2.46 1.23; H 2.25 -0.19 -1.88; H 2.12 1.92 -0.90; C -2.41 1.34 -1.17; H -0.60 -0.14 -2.99; H -2.95 0.54 -0.65; H 3.05 0.41 0.11; C 3.08 -0.19 1.02; Si -1.86 2.74 -0.02; H 0.71 0.18 3.25; Si 1.05 2.99 1.01; H -1.00 2.40 2.17; C 2.03 -0.49 -2.90"}, "highest_top": {"distance_from_the_lowest_site_Å": 4.6, "film's_bonds_changed_since_then": "none", "neighbours_Å": "none (the nearest is H at 2.35)", "guest's_Bader_charge_e": 0.83, "cell's_moment_μB": 0, "film's_strain_energy_eV": 0.21, "atoms_within_3.6_Å_of_the_guest_xyz": "H 0.53 0.34 2.26; H 0.31 1.30 -2.09; H -0.29 -2.44 -0.96; H 0.97 2.23 1.15; H 2.14 -1.48 -0.76; H -0.72 -1.36 -2.35; H -1.55 -1.70 2.04; C -0.20 2.27 -2.14; C -0.45 -2.38 -2.04; H -1.27 2.09 -2.07; H 1.70 -0.55 -2.79; C 1.56 2.91 0.52; C 0.84 -0.03 3.25; H 2.41 2.36 0.12"}, "hops": [{"top_eV": 0.97, "neighbours_at_the_top_Å": "none (the nearest is H at 2.35)", "next_site_eV": 0.42, "neighbours_there_Å": "N 2.41", "guest_moves_Å": 5.6, "film's_largest_move_Å": 0.9, "lesser_sites_passed": 1}, {"top_eV": 0.88, "neighbours_at_the_top_Å": "none (the nearest is H at 2.72)", "next_site_eV": 0.47, "neighbours_there_Å": "N 2.51", "guest_moves_Å": 4.5, "film's_largest_move_Å": 0.8}, {"top_eV": 0.84, "neighbours_at_the_top_Å": "none (the nearest is H at 2.36)", "next_site_eV": 0.81, "neighbours_there_Å": "none (the nearest is H at 2.46)", "guest_moves_Å": 2.6, "film's_largest_move_Å": 0.4, "lesser_sites_passed": 1}], "film's_bonds_changed_at_the_end": "none", "lasting_change_in_the_film_eV": 0.0}}, "cell 3": {"search": "123 pulls and 3 bands met 35 sites and 15 converged saddles, in 4,409 force calls, of which the last 3,957 gained little or nothing.", "barrier_eV": {"r²SCAN": 1.15, "r²SCAN+rVV10": 1.16, "PBEsol": 1.1, "HSE06": 1.16, "DD-PBE0": 1.17}, "r²SCAN": {"lowest_site": {"film's_bonds_changed": "none", "neighbours_Å": "N 2.49", "guest's_Bader_charge_e": 0.76, "cell's_moment_μB": 0, "film's_strain_energy_eV": 0.41, "atoms_within_3.6_Å_of_the_guest_xyz": "N 2.33 -0.75 -0.45; H -0.59 -2.33 1.26; H -1.39 -0.01 2.34; H -0.43 -2.03 -1.94; N -0.57 -0.36 2.83; H -0.37 2.57 -1.41; Si 2.42 0.20 -1.91; H 0.52 3.10 0.03; H 2.08 1.79 1.53; N 1.12 -0.18 -2.99; H -3.00 0.04 1.34; N 2.45 1.76 -1.36; H 2.55 -0.17 2.35; Si -0.53 -2.10 2.74; H -3.22 -0.66 -1.24; C 0.00 3.44 -0.86; Si 0.67 -1.88 -2.95"}, "highest_top": {"distance_from_the_lowest_site_Å": 8.9, "film's_bonds_changed_since_then": "none", "neighbours_Å": "H 2.15", "guest's_Bader_charge_e": 0.8, "cell's_moment_μB": 0, "film's_strain_energy_eV": 0.39, "atoms_within_3.6_Å_of_the_guest_xyz": "H -0.37 1.47 -1.53; H -1.82 0.80 1.38; H 2.16 -0.20 1.48; H 2.65 -0.51 -0.20; H -0.68 -2.49 1.05; C 2.63 -0.94 0.81; H 0.03 -1.74 2.50; C 0.13 -2.55 1.78; H -2.26 -2.23 -0.97; C -2.65 0.42 1.99; H -1.55 -0.22 -2.95; Si -1.45 2.53 -1.68; Si 1.83 -2.66 0.96; H -2.62 -0.67 2.03; H -3.05 0.86 -1.34; H -0.80 -2.92 -1.75"}, "hops": [{"top_eV": 0.49, "neighbours_at_the_top_Å": "N 2.51", "next_site_eV": 0.32, "neighbours_there_Å": "N 2.54", "guest_moves_Å": 3.9, "film's_largest_move_Å": 2.0, "lesser_sites_passed": 2}, {"top_eV": 1.01, "neighbours_at_the_top_Å": "none (the nearest is H at 2.41)", "next_site_eV": 0.71, "neighbours_there_Å": "N 2.51", "guest_moves_Å": 5.3, "film's_largest_move_Å": 0.3}, {"top_eV": 1.15, "neighbours_at_the_top_Å": "H 2.15", "next_site_eV": 0.47, "neighbours_there_Å": "N 2.52", "guest_moves_Å": 3.9, "film's_largest_move_Å": 0.8}], "film's_bonds_changed_at_the_end": "none", "lasting_change_in_the_film_eV": 0.0}}, "cell 4": {"search": "123 pulls and 5 bands met 58 sites and 17 converged saddles, in 6,220 force calls, of which the last 3,838 gained little or nothing.", "barrier_eV": {"r²SCAN": 1.09, "r²SCAN+rVV10": 1.13, "PBEsol": 1.15, "HSE06": 1.06, "DD-PBE0": 1.09}, "r²SCAN": {"lowest_site": {"film's_bonds_changed": "none", "neighbours_Å": "N 2.51", "guest's_Bader_charge_e": 0.75, "cell's_moment_μB": 0, "film's_strain_energy_eV": 0.34, "atoms_within_3.6_Å_of_the_guest_xyz": "N -2.48 -0.44 -0.02; H 1.92 -1.84 0.46; N -0.88 2.13 -1.56; H -0.09 1.85 2.15; N -1.09 -2.41 1.10; H 1.65 -1.26 2.06; H -0.06 2.72 -1.47; H -1.49 -1.31 -2.43; H 1.44 0.23 -2.79; N 0.02 -0.55 3.14; H 2.32 -1.70 -1.42; H -0.52 -3.11 0.63; H -1.75 2.44 1.24; Si -0.87 1.11 -2.98; C 2.31 -1.88 1.47; Si -3.11 0.66 1.15; C -1.95 -0.39 -2.77; Si -2.62 -2.18 0.31; N -2.54 2.21 0.68; Si -0.74 1.01 3.21; Si -0.60 -2.18 2.76; Si -3.24 0.08 -1.53"}, "highest_top": {"distance_from_the_lowest_site_Å": 3.5, "film's_bonds_changed_since_then": "none", "neighbours_Å": "H 2.24", "guest's_Bader_charge_e": 0.82, "cell's_moment_μB": 0, "lowest_empty_level": {"over_the_film's_valence_edge_eV": 1.63, "share_on_the_guest": 0.47}, "film's_strain_energy_eV": 0.28, "atoms_within_3.6_Å_of_the_guest_xyz": "H 1.72 0.83 1.17; H -2.26 1.10 0.13; H -0.35 -2.61 0.49; H -2.49 -0.90 0.61; H 0.88 2.83 -0.10; H 0.91 -2.84 -0.74; H 0.39 2.53 -1.79; C 0.62 -3.08 0.29; C -2.60 2.03 -0.32; Si 3.18 0.42 0.97; C 0.29 3.21 -0.94; H 2.74 1.68 -1.16"}, "hops": [{"top_eV": 0.73, "neighbours_at_the_top_Å": "N 2.46", "next_site_eV": 0.58, "neighbours_there_Å": "N 2.54, N 2.67", "guest_moves_Å": 2.8, "film's_largest_move_Å": 1.1, "lesser_sites_passed": 1}, {"top_eV": 1.09, "neighbours_at_the_top_Å": "H 2.24", "next_site_eV": 0.06, "neighbours_there_Å": "N 2.52, N 2.73", "guest_moves_Å": 5.2, "film's_largest_move_Å": 1.7, "lesser_sites_passed": 2}, {"top_eV": 0.89, "neighbours_at_the_top_Å": "H 2.22, N 2.59", "next_site_eV": 0.6, "neighbours_there_Å": "N 2.48", "guest_moves_Å": 4.6, "film's_largest_move_Å": 0.7}, {"top_eV": 0.84, "neighbours_at_the_top_Å": "H 2.29", "next_site_eV": 0.58, "neighbours_there_Å": "N 2.40", "guest_moves_Å": 4.1, "film's_largest_move_Å": 1.7}], "film's_bonds_changed_at_the_end": "none", "lasting_change_in_the_film_eV": 0.0}}}, "run_times": ["further relaxations at one charge, in r²SCAN at the searches' cutoff, in our DFT code, 4 runs (141 atoms): 869 to 1,088 s each on 8 vCPUs (AMD EPYC, Intel Xeon).", "a stretch of the search for hops, in r²SCAN at the searches' cutoff, in our DFT code, 8 runs (141 atoms): 1,558 to 7,440 s each on 8 vCPUs (AMD EPYC).", "single points in r²SCAN, with the search for lower states, in our DFT code, 11 runs (140 to 141 atoms): 87 to 347 s each on 8 vCPUs (AMD EPYC, Intel Xeon).", "single points in r²SCAN, then r²SCAN+rVV10, then PBEsol, with the search for lower states, in our DFT code, 11 runs (141 atoms): 78 to 145 s each on 8 vCPUs (AMD EPYC, Intel Xeon).", "single points in HSE06, then DD-PBE0, with the search for lower states, in our DFT code, 11 runs (141 atoms): 14 to 31 s each on one H200.", "relaxations of the film with the guest taken out, in r²SCAN at the searches' cutoff, in our DFT code, 4 runs (140 atoms): 214 to 271 s each on 4 vCPUs (AMD EPYC, Intel Xeon).", "bands that could complete a lower chain, in r²SCAN at the searches' cutoff, in our DFT code (141 atoms): 22 s on one H100."]}